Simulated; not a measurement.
{"material": "amorphous Ti₀.₉Sc₀.₁O₁.₉₅ on 4H-SiC", "family": "amorphous insulators on GaN and silicon carbide", "design": {"channel": "4H-SiC", "host": "Ti", "guest": "Sc", "share": 0.1, "nitrogen": 0}, "what": "one periodic stack of amorphous Ti₀.₉Sc₀.₁O₁.₉₅ and 4H-SiC(0001), with two interfaces", "formula": "Sc4Ti31C120H24O80Si120", "method": "Quenched from the melt with the learned potential PET-MAD, and partly relaxed in r²SCAN with the channel's inner planes held. The barriers use this stack's line-up, HSE06 edges for the channel, and dielectric-dependent PBE0 edges for the vibrating glass. The channel is two mirrored halves, whose backs are capped with hydrogen and face each other across a gap.", "check_against_measurements": {"summary": "Barriers for holes were compared with 18 photoemission values from three groups, mostly of simple oxides on GaN. A change of insulator within one group's values was 0.63 eV off, against 1.03 eV for predicting no change, but among the metal oxides alone it was hardly better than predicting no change. Barriers for electrons failed the same check (1.6 eV off, no better than no change), and oxynitrides, the interface's own dipole and the other properties are unchecked.", "properties": {"barrier for holes": {"bar": "missed, with an error in a change of 0.63 eV, where 0.5 was allowed and predicting no change gives 1.03", "least_change_taken_as_resolved": "0.65 eV"}}, "failed": {"barrier for electrons": "an error in a change of 1.63 eV, against a bar of 0.50 and 1.60 for predicting no change"}}, "known_limit": "Against 12 measured cases on GaN and SiC, ten of this method's conduction edges were within about 0.8 eV, as often high as low. MgO's was about 3 eV too low, and that of an oxide of Al and Ti 1.5 eV too high. So a change in the barrier for electrons between insulators was no better than predicting none.", "caveats": ["By our own rule, a cell is partly crystallised if its cations' strongest Bragg peak is over half a perfect crystal's. Glassy ones have 0.15 to 0.4 of it, and some lie between.", "The hybrid's gaps of these glasses can miss those of real films by about 2 eV either way. Silica's is 9.9 eV against a measured 8.9 (Afanas'ev and Stesmans, 2000), and MgO's barriers on GaN are 2.3 eV for holes and 0.1 for electrons, against a measured 1.2 and 2.8 (Supardan and colleagues, 2019)."], "quench_ps": 13.8, "partly_crystallised": false, "strongest_bragg_peak_of_the_cations": 0.299, "barriers_ev": {"electrons": -0.513, "holes": 2.144}, "r2scan_gap_at_one_k_point_ev": 1.764, "largest_force_left_ev_angstrom": 0.204, "structure_from_learned_potential": {"lattice_angstrom": [[9.228, 5.328, 0.0], [-9.228, 5.328, 0.0], [0.0, 0.0, 45.136]], "sites_fractional": [["Si", 0.9963, 0.4977, 0.6092], ["Si", 0.1638, 0.8369, 0.6074], ["Si", 0.9979, 0.0016, 0.6073], ["Si", 0.1657, 0.3318, 0.6077], ["Si", 0.3306, 0.6676, 0.6067], ["Si", 0.3263, 0.1634, 0.6069], ["Si", 0.4946, 0.4975, 0.6065], ["Si", 0.6601, 0.8286, 0.6076], ["Si", 0.5007, 0.0081, 0.6087], ["Si", 0.6653, 0.3346, 0.6057], ["Si", 0.8301, 0.6657, 0.6054], ["Si", 0.8334, 0.1676, 0.6063], ["C", 0.1625, 0.6671, 0.5948], ["C", 0.332, 0.0006, 0.5933], ["C", 0.1633, 0.1661, 0.5924], ["C", 0.3299, 0.5001, 0.5929], ["C", 0.4977, 0.837, 0.5941], ["C", 0.495, 0.3313, 0.5932], ["C", 0.6619, 0.6641, 0.5928], ["C", 0.8287, 0.9967, 0.5939], ["C", 0.6674, 0.1683, 0.5928], ["C", 0.8335, 0.5004, 0.593], ["C", 0.9973, 0.8347, 0.5931], ["C", 0.0006, 0.3349, 0.5936], ["Si", 0.1656, 0.6665, 0.5521], ["Si", 0.3333, 0.0001, 0.5516], ["Si", 0.1661, 0.1665, 0.5512], ["Si", 0.3325, 0.4997, 0.5513], ["Si", 0.4998, 0.8345, 0.5519], ["Si", 0.4987, 0.3328, 0.5514], ["Si", 0.6655, 0.6662, 0.5512], ["Si", 0.8324, 0.9991, 0.5517], ["Si", 0.6667, 0.1666, 0.5513], ["Si", 0.8339, 0.4999, 0.5513], ["Si", 0.9999, 0.8341, 0.5514], ["Si", 0.0004, 0.334, 0.5517], ["C", 0.1667, 0.5, 0.5375], ["C", 0.3333, 0.8333, 0.5375], ["C", 0.1667, 1.0, 0.5375], ["C", 0.3333, 0.3333, 0.5375], ["C", 0.5, 0.6667, 0.5375], ["C", 0.5, 0.1667, 0.5375], ["C", 0.6667, 0.5, 0.5375], ["C", 0.8333, 0.8333, 0.5375], ["C", 0.6667, 1.0, 0.5375], ["C", 0.8333, 0.3333, 0.5375], ["C", 0.0, 0.6667, 0.5375], ["C", 0.0, 0.1667, 0.5375], ["Si", 0.1667, 0.5, 0.4956], ["Si", 0.3333, 0.8333, 0.4956], ["Si", 0.1667, 1.0, 0.4956], ["Si", 0.3333, 0.3333, 0.4956], ["Si", 0.5, 0.6667, 0.4956], ["Si", 0.5, 0.1667, 0.4956], ["Si", 0.6667, 0.5, 0.4956], ["Si", 0.8333, 0.8333, 0.4956], ["Si", 0.6667, 1.0, 0.4956], ["Si", 0.8333, 0.3333, 0.4956], ["Si", 0.0, 0.6667, 0.4956], ["Si", 0.0, 0.1667, 0.4956], ["C", 0.1667, 0.6667, 0.4816], ["C", 0.3333, 0.0, 0.4816], ["C", 0.1667, 0.1667, 0.4816], ["C", 0.3333, 0.5, 0.4816], ["C", 0.5, 0.8333, 0.4816], ["C", 0.5, 0.3333, 0.4816], ["C", 0.6667, 0.6667, 0.4816], ["C", 0.8333, 0.0, 0.4816], ["C", 0.6667, 0.1667, 0.4816], ["C", 0.8333, 0.5, 0.4816], ["C", 0.0, 0.8333, 0.4816], ["C", 0.0, 0.3333, 0.4816], ["Si", 0.1667, 0.6667, 0.4398], ["Si", 0.3333, 0.0, 0.4398], ["Si", 0.1667, 0.1667, 0.4398], ["Si", 0.3333, 0.5, 0.4398], ["Si", 0.5, 0.8333, 0.4398], ["Si", 0.5, 0.3333, 0.4398], ["Si", 0.6667, 0.6667, 0.4398], ["Si", 0.8333, 0.0, 0.4398], ["Si", 0.6667, 0.1667, 0.4398], ["Si", 0.8333, 0.5, 0.4398], ["Si", 0.0, 0.8333, 0.4398], ["Si", 0.0, 0.3333, 0.4398], ["C", 1.0, 0.5, 0.426], ["C", 0.1667, 0.8333, 0.426], ["C", 0.0, 0.0, 0.426], ["C", 0.1667, 0.3333, 0.426], ["C", 0.3333, 0.6667, 0.426], ["C", 0.3333, 0.1667, 0.426], ["C", 0.5, 0.5, 0.426], ["C", 0.6667, 0.8333, 0.426], ["C", 0.5, 1.0, 0.426], ["C", 0.6667, 0.3333, 0.426], ["C", 0.8333, 0.6667, 0.426], ["C", 0.8333, 0.1667, 0.426], ["Si", 1.0, 0.5, 0.384], ["Si", 0.1667, 0.8333, 0.384], ["Si", 0.0, 0.0, 0.384], ["Si", 0.1667, 0.3333, 0.384], ["Si", 0.3333, 0.6667, 0.384], ["Si", 0.3333, 0.1667, 0.384], ["Si", 0.5, 0.5, 0.384], ["Si", 0.6667, 0.8333, 0.384], ["Si", 0.5, 1.0, 0.384], ["Si", 0.6667, 0.3333, 0.384], ["Si", 0.8333, 0.6667, 0.384], ["Si", 0.8333, 0.1667, 0.384], ["C", 0.1667, 0.6667, 0.37], ["C", 0.3333, 0.0, 0.37], ["C", 0.1667, 0.1667, 0.37], ["C", 0.3333, 0.5, 0.37], ["C", 0.5, 0.8333, 0.37], ["C", 0.5, 0.3333, 0.37], ["C", 0.6667, 0.6667, 0.37], ["C", 0.8333, 0.0, 0.37], ["C", 0.6667, 0.1667, 0.37], ["C", 0.8333, 0.5, 0.37], ["C", 0.0, 0.8333, 0.37], ["C", 0.0, 0.3333, 0.37], ["H", 0.1667, 0.6667, 0.3463], ["H", 0.3333, 0.0, 0.3463], ["H", 0.1667, 0.1667, 0.3463], ["H", 0.3333, 0.5, 0.3463], ["H", 0.5, 0.8333, 0.3463], ["H", 0.5, 0.3333, 0.3463], ["H", 0.6667, 0.6667, 0.3463], ["H", 0.8333, 0.0, 0.3463], ["H", 0.6667, 0.1667, 0.3463], ["H", 0.8333, 0.5, 0.3463], ["H", 0.0, 0.8333, 0.3463], ["H", 0.0, 0.3333, 0.3463], ["Si", 0.0006, 0.5049, 0.0001], ["Si", 0.1663, 0.8378, 0.9996], ["Si", 0.002, 0.0026, 0.9993], ["Si", 0.1675, 0.3397, 0.0001], ["Si", 0.3357, 0.6705, 0.0008], ["Si", 0.3348, 0.172, 0.9985], ["Si", 0.4993, 0.5038, 0.9999], ["Si", 0.6688, 0.8384, 0.0], ["Si", 0.5022, 0.0048, 0.0005], ["Si", 0.6691, 0.3367, 0.9995], ["Si", 0.8364, 0.6736, 0.0004], ["Si", 0.8379, 0.1763, 0.9989], ["C", 0.1682, 0.6712, 0.0134], ["C", 0.3343, 0.0041, 0.0133], ["C", 0.1677, 0.1713, 0.0131], ["C", 0.334, 0.5032, 0.0147], ["C", 0.502, 0.8377, 0.014], ["C", 0.5024, 0.3373, 0.0131], ["C", 0.6674, 0.6706, 0.0136], ["C", 0.8358, 0.0066, 0.0128], ["C", 0.6696, 0.1711, 0.0139], ["C", 0.8337, 0.5042, 0.0139], ["C", 0.0016, 0.8377, 0.0148], ["C", 0.0015, 0.3386, 0.0143], ["Si", 0.1667, 0.6674, 0.0555], ["Si", 0.3333, 0.0008, 0.0553], ["Si", 0.1669, 0.1674, 0.0552], ["Si", 0.3332, 0.5002, 0.056], ["Si", 0.5004, 0.8341, 0.0558], ["Si", 0.5004, 0.3339, 0.0553], ["Si", 0.6667, 0.6672, 0.0556], ["Si", 0.8339, 0.0015, 0.0552], ["Si", 0.6675, 0.1676, 0.0556], ["Si", 0.8332, 0.5005, 0.0556], ["Si", 0.0004, 0.8341, 0.0559], ["Si", 0.0001, 0.334, 0.0558], ["C", 0.1667, 0.5, 0.0696], ["C", 0.3333, 0.8333, 0.0696], ["C", 0.1667, 1.0, 0.0696], ["C", 0.3333, 0.3333, 0.0696], ["C", 0.5, 0.6667, 0.0696], ["C", 0.5, 0.1667, 0.0696], ["C", 0.6667, 0.5, 0.0696], ["C", 0.8333, 0.8333, 0.0696], ["C", 0.6667, 1.0, 0.0696], ["C", 0.8333, 0.3333, 0.0696], ["C", 0.0, 0.6667, 0.0696], ["C", 0.0, 0.1667, 0.0696], ["Si", 0.1667, 0.5, 0.1116], ["Si", 0.3333, 0.8333, 0.1116], ["Si", 0.1667, 1.0, 0.1116], ["Si", 0.3333, 0.3333, 0.1116], ["Si", 0.5, 0.6667, 0.1116], ["Si", 0.5, 0.1667, 0.1116], ["Si", 0.6667, 0.5, 0.1116], ["Si", 0.8333, 0.8333, 0.1116], ["Si", 0.6667, 1.0, 0.1116], ["Si", 0.8333, 0.3333, 0.1116], ["Si", 0.0, 0.6667, 0.1116], ["Si", 0.0, 0.1667, 0.1116], ["C", 0.1667, 0.6667, 0.1255], ["C", 0.3333, 0.0, 0.1255], ["C", 0.1667, 0.1667, 0.1255], ["C", 0.3333, 0.5, 0.1255], ["C", 0.5, 0.8333, 0.1255], ["C", 0.5, 0.3333, 0.1255], ["C", 0.6667, 0.6667, 0.1255], ["C", 0.8333, 0.0, 0.1255], ["C", 0.6667, 0.1667, 0.1255], ["C", 0.8333, 0.5, 0.1255], ["C", 0.0, 0.8333, 0.1255], ["C", 0.0, 0.3333, 0.1255], ["Si", 0.1667, 0.6667, 0.1674], ["Si", 0.3333, 0.0, 0.1674], ["Si", 0.1667, 0.1667, 0.1674], ["Si", 0.3333, 0.5, 0.1674], ["Si", 0.5, 0.8333, 0.1674], ["Si", 0.5, 0.3333, 0.1674], ["Si", 0.6667, 0.6667, 0.1674], ["Si", 0.8333, 0.0, 0.1674], ["Si", 0.6667, 0.1667, 0.1674], ["Si", 0.8333, 0.5, 0.1674], ["Si", 0.0, 0.8333, 0.1674], ["Si", 0.0, 0.3333, 0.1674], ["C", 1.0, 0.5, 0.1812], ["C", 0.1667, 0.8333, 0.1812], ["C", 0.0, 0.0, 0.1812], ["C", 0.1667, 0.3333, 0.1812], ["C", 0.3333, 0.6667, 0.1812], ["C", 0.3333, 0.1667, 0.1812], ["C", 0.5, 0.5, 0.1812], ["C", 0.6667, 0.8333, 0.1812], ["C", 0.5, 1.0, 0.1812], ["C", 0.6667, 0.3333, 0.1812], ["C", 0.8333, 0.6667, 0.1812], ["C", 0.8333, 0.1667, 0.1812], ["Si", 1.0, 0.5, 0.2231], ["Si", 0.1667, 0.8333, 0.2231], ["Si", 0.0, 0.0, 0.2231], ["Si", 0.1667, 0.3333, 0.2231], ["Si", 0.3333, 0.6667, 0.2231], ["Si", 0.3333, 0.1667, 0.2231], ["Si", 0.5, 0.5, 0.2231], ["Si", 0.6667, 0.8333, 0.2231], ["Si", 0.5, 1.0, 0.2231], ["Si", 0.6667, 0.3333, 0.2231], ["Si", 0.8333, 0.6667, 0.2231], ["Si", 0.8333, 0.1667, 0.2231], ["C", 0.1667, 0.6667, 0.2371], ["C", 0.3333, 0.0, 0.2371], ["C", 0.1667, 0.1667, 0.2371], ["C", 0.3333, 0.5, 0.2371], ["C", 0.5, 0.8333, 0.2371], ["C", 0.5, 0.3333, 0.2371], ["C", 0.6667, 0.6667, 0.2371], ["C", 0.8333, 0.0, 0.2371], ["C", 0.6667, 0.1667, 0.2371], ["C", 0.8333, 0.5, 0.2371], ["C", 0.0, 0.8333, 0.2371], ["C", 0.0, 0.3333, 0.2371], ["H", 0.1667, 0.6667, 0.2608], ["H", 0.3333, 0.0, 0.2608], ["H", 0.1667, 0.1667, 0.2608], ["H", 0.3333, 0.5, 0.2608], ["H", 0.5, 0.8333, 0.2608], ["H", 0.5, 0.3333, 0.2608], ["H", 0.6667, 0.6667, 0.2608], ["H", 0.8333, 0.0, 0.2608], ["H", 0.6667, 0.1667, 0.2608], ["H", 0.8333, 0.5, 0.2608], ["H", 0.0, 0.8333, 0.2608], ["H", 0.0, 0.3333, 0.2608], ["O", 0.7088, 0.9552, 0.8613], ["Ti", 0.9711, 0.1608, 0.8017], ["Ti", 0.9715, 0.1543, 0.6686], ["O", 0.5169, 0.6826, 0.9126], ["Ti", 0.7103, 0.8407, 0.8348], ["O", 0.1613, 0.2314, 0.8638], ["O", 0.6775, 0.333, 0.9628], ["O", 0.49, 0.7717, 0.7], ["O", 0.1772, 0.422, 0.7476], ["O", 0.8946, 0.4146, 0.9129], ["O", 0.8474, 0.8751, 0.9094], ["O", 0.8178, 0.0208, 0.6931], ["O", 0.8338, 0.9539, 0.8009], ["O", 0.6874, 0.548, 0.9031], ["O", 0.3088, 0.1553, 0.6434], ["Ti", 0.9849, 0.5434, 0.8806], ["O", 0.4684, 0.2815, 0.6866], ["O", 0.0245, 0.3106, 0.695], ["Ti", 0.8621, 0.3584, 0.8212], ["O", 0.9531, 0.791, 0.7466], ["O", 0.7624, 0.3162, 0.6908], ["O", 0.5217, 0.7513, 0.8201], ["O", 0.1608, 0.1692, 0.6909], ["Ti", 0.041, 0.8745, 0.938], ["Ti", 0.1625, 0.9863, 0.671], ["O", 0.5103, 0.0403, 0.6443], ["O", 0.2303, 0.9255, 0.7015], ["Ti", 0.8575, 0.7476, 0.8798], ["Ti", 0.3729, 0.552, 0.9392], ["Ti", 0.6366, 0.1503, 0.9381], ["O", 0.9902, 0.1103, 0.7536], ["O", 0.8419, 0.4348, 0.856], ["Sc", 0.8541, 0.9015, 0.7587], ["O", 0.913, 0.4095, 0.7375], ["O", 0.6798, 0.6705, 0.8569], ["Ti", 0.0139, 0.3608, 0.9388], ["O", 0.1556, 0.8412, 0.9634], ["Ti", 0.0564, 0.4825, 0.7645], ["O", 0.192, 0.5107, 0.9184], ["Ti", 0.6534, 0.9683, 0.7138], ["O", 0.347, 0.6692, 0.9647], ["Ti", 0.6766, 0.8602, 0.9245], ["O", 0.824, 0.6625, 0.6412], ["O", 0.1629, 0.3581, 0.9638], ["O", 0.9413, 0.2991, 0.786], ["Ti", 0.1941, 0.4031, 0.8845], ["O", 0.3656, 0.5321, 0.8599], ["Ti", 0.8237, 0.6918, 0.6799], ["O", 0.0088, 0.7191, 0.8596], ["Ti", 0.0798, 0.7519, 0.7157], ["O", 0.9914, 0.5002, 0.9638], ["O", 0.6369, 0.7976, 0.6437], ["Ti", 0.3137, 0.3985, 0.777], ["O", 0.6492, 0.642, 0.6971], ["O", 0.982, 0.8598, 0.6903], ["O", 0.0676, 0.848, 0.8028], ["O", 0.0023, 0.9897, 0.9635], ["Sc", 0.8074, 0.5207, 0.9367], ["O", 0.1637, 0.0045, 0.9126], ["O", 0.4849, 0.5071, 0.9639], ["O", 0.5153, 0.017, 0.9643], ["Ti", 0.3425, 0.3314, 0.6716], ["Ti", 0.5267, 0.6408, 0.7248], ["O", 0.8516, 0.17, 0.6424], ["Ti", 0.4768, 0.664, 0.6655], ["O", 0.4758, 0.4923, 0.6432], ["O", 0.0149, 0.2523, 0.9053], ["O", 0.7648, 0.602, 0.7869], ["O", 0.6602, 0.3342, 0.6412], ["Ti", 0.3343, 0.6433, 0.8303], ["O", 0.6585, 0.8221, 0.7414], ["Ti", 0.124, 0.2428, 0.7284], ["O", 0.0048, 0.0154, 0.6438], ["Ti", 0.6173, 0.4135, 0.7852], ["O", 0.133, 0.6265, 0.6991], ["O", 0.8483, 0.2028, 0.9623], ["O", 0.1695, 0.318, 0.6439], ["O", 0.9902, 0.488, 0.6456], ["O", 0.9218, 0.9084, 0.8551], ["Sc", 0.3454, 0.1917, 0.9206], ["O", 0.6899, 0.0312, 0.9166], ["O", 0.3367, 0.1798, 0.963], ["O", 0.6714, 0.842, 0.9638], ["Ti", 0.5753, 0.2015, 0.6711], ["O", 0.1177, 0.5075, 0.8627], ["Ti", 0.1618, 0.8615, 0.8371], ["O", 0.7266, 0.0998, 0.745], ["O", 0.962, 0.6957, 0.9112], ["O", 0.2771, 0.2609, 0.748], ["O", 0.2745, 0.7829, 0.8332], ["O", 0.107, 0.6792, 0.7544], ["Ti", 0.966, 0.6929, 0.7802], ["O", 0.6176, 0.3291, 0.7505], ["O", 0.9087, 0.2058, 0.8368], ["O", 0.8938, 0.5919, 0.6982], ["Ti", 0.9746, 0.4604, 0.6863], ["O", 0.4867, 0.5313, 0.7582], ["O", 0.1657, 0.2349, 0.8052], ["Ti", 0.5265, 0.5136, 0.882], ["O", 0.3394, 0.6645, 0.6431], ["O", 0.6893, 0.3169, 0.8068], ["Sc", 0.9185, 0.0838, 0.8755], ["O", 0.2725, 0.0612, 0.8408], ["O", 0.5685, 0.08, 0.7042], ["Ti", 0.3038, 0.2409, 0.8381], ["O", 0.3537, 0.3968, 0.9095], ["O", 0.9791, 0.5358, 0.7999], ["O", 0.1597, 0.8584, 0.6432], ["O", 0.3744, 0.4906, 0.6946], ["O", 0.8453, 0.6816, 0.9643], ["O", 0.2557, 0.5281, 0.7981], ["Ti", 0.7167, 0.2544, 0.7308], ["O", 0.4361, 0.361, 0.8038], ["O", 0.4631, 0.342, 0.8633], ["O", 0.5256, 0.1803, 0.9142]]}, "structure_after_r2scan": {"lattice_angstrom": [[9.228, 5.328, 0.0], [-9.228, 5.328, 0.0], [0.0, 0.0, 45.136]], "sites_fractional": [["Si", 0.9981, 0.4961, 0.6092], ["Si", 0.1654, 0.8346, 0.6073], ["Si", 0.9997, 0.9993, 0.6073], ["Si", 0.1671, 0.3294, 0.6077], ["Si", 0.332, 0.6655, 0.6069], ["Si", 0.3277, 0.1614, 0.6068], ["Si", 0.4963, 0.4955, 0.6063], ["Si", 0.6614, 0.827, 0.6076], ["Si", 0.5024, 0.0062, 0.6088], ["Si", 0.6672, 0.3329, 0.6062], ["Si", 0.8321, 0.6642, 0.6056], ["Si", 0.8353, 0.166, 0.6066], ["C", 0.1643, 0.6654, 0.595], ["C", 0.3334, 0.9987, 0.5934], ["C", 0.1646, 0.1642, 0.5924], ["C", 0.3314, 0.4984, 0.5931], ["C", 0.4987, 0.8353, 0.5943], ["C", 0.497, 0.3296, 0.5935], ["C", 0.6639, 0.6628, 0.593], ["C", 0.8301, 0.9953, 0.5941], ["C", 0.6691, 0.167, 0.5931], ["C", 0.8346, 0.4989, 0.5932], ["C", 0.9986, 0.8328, 0.5931], ["C", 0.0018, 0.3332, 0.5937], ["Si", 0.1659, 0.6662, 0.5521], ["Si", 0.3335, 0.9997, 0.5516], ["Si", 0.1662, 0.1661, 0.5512], ["Si", 0.3325, 0.4993, 0.5514], ["Si", 0.4998, 0.8342, 0.5519], ["Si", 0.499, 0.3325, 0.5514], ["Si", 0.6659, 0.6659, 0.5513], ["Si", 0.8325, 0.9987, 0.5517], ["Si", 0.6671, 0.1664, 0.5514], ["Si", 0.834, 0.4995, 0.5514], ["Si", 0.0, 0.8337, 0.5514], ["Si", 0.0006, 0.3337, 0.5517], ["C", 0.1667, 0.5, 0.5375], ["C", 0.3333, 0.8333, 0.5375], ["C", 0.1667, 1.0, 0.5375], ["C", 0.3333, 0.3333, 0.5375], ["C", 0.5, 0.6667, 0.5375], ["C", 0.5, 0.1667, 0.5375], ["C", 0.6667, 0.5, 0.5375], ["C", 0.8333, 0.8333, 0.5375], ["C", 0.6667, 1.0, 0.5375], ["C", 0.8333, 0.3333, 0.5375], ["C", 0.0, 0.6667, 0.5375], ["C", 0.0, 0.1667, 0.5375], ["Si", 0.1667, 0.5, 0.4956], ["Si", 0.3333, 0.8333, 0.4956], ["Si", 0.1667, 1.0, 0.4956], ["Si", 0.3333, 0.3333, 0.4956], ["Si", 0.5, 0.6667, 0.4956], ["Si", 0.5, 0.1667, 0.4956], ["Si", 0.6667, 0.5, 0.4956], ["Si", 0.8333, 0.8333, 0.4956], ["Si", 0.6667, 1.0, 0.4956], ["Si", 0.8333, 0.3333, 0.4956], ["Si", 0.0, 0.6667, 0.4956], ["Si", 0.0, 0.1667, 0.4956], ["C", 0.1667, 0.6667, 0.4816], ["C", 0.3333, 0.0, 0.4816], ["C", 0.1667, 0.1667, 0.4816], ["C", 0.3333, 0.5, 0.4816], ["C", 0.5, 0.8333, 0.4816], ["C", 0.5, 0.3333, 0.4816], ["C", 0.6667, 0.6667, 0.4816], ["C", 0.8333, 0.0, 0.4816], ["C", 0.6667, 0.1667, 0.4816], ["C", 0.8333, 0.5, 0.4816], ["C", 0.0, 0.8333, 0.4816], ["C", 0.0, 0.3333, 0.4816], ["Si", 0.1667, 0.6667, 0.4398], ["Si", 0.3333, 0.0, 0.4398], ["Si", 0.1667, 0.1667, 0.4398], ["Si", 0.3333, 0.5, 0.4398], ["Si", 0.5, 0.8333, 0.4398], ["Si", 0.5, 0.3333, 0.4398], ["Si", 0.6667, 0.6667, 0.4398], ["Si", 0.8333, 0.0, 0.4398], ["Si", 0.6667, 0.1667, 0.4398], ["Si", 0.8333, 0.5, 0.4398], ["Si", 0.0, 0.8333, 0.4398], ["Si", 0.0, 0.3333, 0.4398], ["C", 1.0, 0.5, 0.426], ["C", 0.1667, 0.8333, 0.426], ["C", 0.0, 0.0, 0.426], ["C", 0.1667, 0.3333, 0.426], ["C", 0.3333, 0.6667, 0.426], ["C", 0.3333, 0.1667, 0.426], ["C", 0.5, 0.5, 0.426], ["C", 0.6667, 0.8333, 0.426], ["C", 0.5, 1.0, 0.426], ["C", 0.6667, 0.3333, 0.426], ["C", 0.8333, 0.6667, 0.426], ["C", 0.8333, 0.1667, 0.426], ["Si", 1.0, 0.5, 0.384], ["Si", 0.1667, 0.8333, 0.384], ["Si", 0.0, 0.0, 0.384], ["Si", 0.1667, 0.3333, 0.384], ["Si", 0.3333, 0.6667, 0.384], ["Si", 0.3333, 0.1667, 0.384], ["Si", 0.5, 0.5, 0.384], ["Si", 0.6667, 0.8333, 0.384], ["Si", 0.5, 1.0, 0.384], ["Si", 0.6667, 0.3333, 0.384], ["Si", 0.8333, 0.6667, 0.384], ["Si", 0.8333, 0.1667, 0.384], ["C", 0.1667, 0.6667, 0.37], ["C", 0.3333, 0.0, 0.37], ["C", 0.1667, 0.1667, 0.37], ["C", 0.3333, 0.5, 0.37], ["C", 0.5, 0.8333, 0.37], ["C", 0.5, 0.3333, 0.37], ["C", 0.6667, 0.6667, 0.37], ["C", 0.8333, 0.0, 0.37], ["C", 0.6667, 0.1667, 0.37], ["C", 0.8333, 0.5, 0.37], ["C", 0.0, 0.8333, 0.37], ["C", 0.0, 0.3333, 0.37], ["H", 0.1667, 0.6667, 0.3463], ["H", 0.3333, 0.0, 0.3463], ["H", 0.1667, 0.1667, 0.3463], ["H", 0.3333, 0.5, 0.3463], ["H", 0.5, 0.8333, 0.3463], ["H", 0.5, 0.3333, 0.3463], ["H", 0.6667, 0.6667, 0.3463], ["H", 0.8333, 0.0, 0.3463], ["H", 0.6667, 0.1667, 0.3463], ["H", 0.8333, 0.5, 0.3463], ["H", 0.0, 0.8333, 0.3463], ["H", 0.0, 0.3333, 0.3463], ["Si", 0.0003, 0.5006, 0.9999], ["Si", 0.166, 0.8356, 0.9999], ["Si", 0.9998, 0.999, 0.0001], ["Si", 0.1679, 0.3379, 0.9999], ["Si", 0.3345, 0.6679, 0.0005], ["Si", 0.3329, 0.1685, 0.9985], ["Si", 0.498, 0.5008, 0.0003], ["Si", 0.6678, 0.8345, 0.9999], ["Si", 0.5003, 0.001, 0.0009], ["Si", 0.6665, 0.3306, 0.9995], ["Si", 0.8359, 0.67, 0.0005], ["Si", 0.8368, 0.1711, 0.9994], ["C", 0.1672, 0.6685, 0.0131], ["C", 0.3334, 0.0018, 0.0134], ["C", 0.1665, 0.1688, 0.0128], ["C", 0.3333, 0.5013, 0.0147], ["C", 0.5011, 0.8344, 0.0138], ["C", 0.5008, 0.3341, 0.0129], ["C", 0.6671, 0.6675, 0.0134], ["C", 0.834, 0.0023, 0.0131], ["C", 0.6686, 0.167, 0.014], ["C", 0.8325, 0.5001, 0.0134], ["C", 0.0008, 0.8347, 0.0149], ["C", 0.0012, 0.3352, 0.0142], ["Si", 0.1666, 0.6669, 0.0554], ["Si", 0.333, 0.0003, 0.0555], ["Si", 0.1666, 0.1671, 0.0552], ["Si", 0.333, 0.4999, 0.056], ["Si", 0.5002, 0.8333, 0.0557], ["Si", 0.5001, 0.3333, 0.0552], ["Si", 0.6666, 0.6667, 0.0556], ["Si", 0.8334, 0.0006, 0.0554], ["Si", 0.6673, 0.1669, 0.0557], ["Si", 0.8329, 0.4998, 0.0555], ["Si", 0.0002, 0.8335, 0.0561], ["Si", 0.0001, 0.3334, 0.0558], ["C", 0.1667, 0.5, 0.0696], ["C", 0.3333, 0.8333, 0.0696], ["C", 0.1667, 1.0, 0.0696], ["C", 0.3333, 0.3333, 0.0696], ["C", 0.5, 0.6667, 0.0696], ["C", 0.5, 0.1667, 0.0696], ["C", 0.6667, 0.5, 0.0696], ["C", 0.8333, 0.8333, 0.0696], ["C", 0.6667, 1.0, 0.0696], ["C", 0.8333, 0.3333, 0.0696], ["C", 0.0, 0.6667, 0.0696], ["C", 0.0, 0.1667, 0.0696], ["Si", 0.1667, 0.5, 0.1116], ["Si", 0.3333, 0.8333, 0.1116], ["Si", 0.1667, 1.0, 0.1116], ["Si", 0.3333, 0.3333, 0.1116], ["Si", 0.5, 0.6667, 0.1116], ["Si", 0.5, 0.1667, 0.1116], ["Si", 0.6667, 0.5, 0.1116], ["Si", 0.8333, 0.8333, 0.1116], ["Si", 0.6667, 1.0, 0.1116], ["Si", 0.8333, 0.3333, 0.1116], ["Si", 0.0, 0.6667, 0.1116], ["Si", 0.0, 0.1667, 0.1116], ["C", 0.1667, 0.6667, 0.1255], ["C", 0.3333, 0.0, 0.1255], ["C", 0.1667, 0.1667, 0.1255], ["C", 0.3333, 0.5, 0.1255], ["C", 0.5, 0.8333, 0.1255], ["C", 0.5, 0.3333, 0.1255], ["C", 0.6667, 0.6667, 0.1255], ["C", 0.8333, 0.0, 0.1255], ["C", 0.6667, 0.1667, 0.1255], ["C", 0.8333, 0.5, 0.1255], ["C", 0.0, 0.8333, 0.1255], ["C", 0.0, 0.3333, 0.1255], ["Si", 0.1667, 0.6667, 0.1674], ["Si", 0.3333, 0.0, 0.1674], ["Si", 0.1667, 0.1667, 0.1674], ["Si", 0.3333, 0.5, 0.1674], ["Si", 0.5, 0.8333, 0.1674], ["Si", 0.5, 0.3333, 0.1674], ["Si", 0.6667, 0.6667, 0.1674], ["Si", 0.8333, 0.0, 0.1674], ["Si", 0.6667, 0.1667, 0.1674], ["Si", 0.8333, 0.5, 0.1674], ["Si", 0.0, 0.8333, 0.1674], ["Si", 0.0, 0.3333, 0.1674], ["C", 1.0, 0.5, 0.1812], ["C", 0.1667, 0.8333, 0.1812], ["C", 0.0, 0.0, 0.1812], ["C", 0.1667, 0.3333, 0.1812], ["C", 0.3333, 0.6667, 0.1812], ["C", 0.3333, 0.1667, 0.1812], ["C", 0.5, 0.5, 0.1812], ["C", 0.6667, 0.8333, 0.1812], ["C", 0.5, 1.0, 0.1812], ["C", 0.6667, 0.3333, 0.1812], ["C", 0.8333, 0.6667, 0.1812], ["C", 0.8333, 0.1667, 0.1812], ["Si", 1.0, 0.5, 0.2231], ["Si", 0.1667, 0.8333, 0.2231], ["Si", 0.0, 0.0, 0.2231], ["Si", 0.1667, 0.3333, 0.2231], ["Si", 0.3333, 0.6667, 0.2231], ["Si", 0.3333, 0.1667, 0.2231], ["Si", 0.5, 0.5, 0.2231], ["Si", 0.6667, 0.8333, 0.2231], ["Si", 0.5, 1.0, 0.2231], ["Si", 0.6667, 0.3333, 0.2231], ["Si", 0.8333, 0.6667, 0.2231], ["Si", 0.8333, 0.1667, 0.2231], ["C", 0.1667, 0.6667, 0.2371], ["C", 0.3333, 0.0, 0.2371], ["C", 0.1667, 0.1667, 0.2371], ["C", 0.3333, 0.5, 0.2371], ["C", 0.5, 0.8333, 0.2371], ["C", 0.5, 0.3333, 0.2371], ["C", 0.6667, 0.6667, 0.2371], ["C", 0.8333, 0.0, 0.2371], ["C", 0.6667, 0.1667, 0.2371], ["C", 0.8333, 0.5, 0.2371], ["C", 0.0, 0.8333, 0.2371], ["C", 0.0, 0.3333, 0.2371], ["H", 0.1667, 0.6667, 0.2608], ["H", 0.3333, 0.0, 0.2608], ["H", 0.1667, 0.1667, 0.2608], ["H", 0.3333, 0.5, 0.2608], ["H", 0.5, 0.8333, 0.2608], ["H", 0.5, 0.3333, 0.2608], ["H", 0.6667, 0.6667, 0.2608], ["H", 0.8333, 0.0, 0.2608], ["H", 0.6667, 0.1667, 0.2608], ["H", 0.8333, 0.5, 0.2608], ["H", 0.0, 0.8333, 0.2608], ["H", 0.0, 0.3333, 0.2608], ["O", 0.7739, 0.9565, 0.8669], ["Ti", 0.9983, 0.1607, 0.8036], ["Ti", 0.9823, 0.155, 0.6677], ["O", 0.5173, 0.6697, 0.9132], ["Ti", 0.7603, 0.8429, 0.8387], ["O", 0.1849, 0.2119, 0.8657], ["O", 0.6735, 0.319, 0.9628], ["O", 0.5014, 0.764, 0.7003], ["O", 0.2003, 0.4179, 0.749], ["O", 0.8937, 0.3883, 0.9135], ["O", 0.8513, 0.8405, 0.9111], ["O", 0.831, 0.0162, 0.6929], ["O", 0.8704, 0.9528, 0.8031], ["O", 0.6888, 0.5253, 0.9068], ["O", 0.3117, 0.1519, 0.6433], ["Ti", 0.0214, 0.5401, 0.8844], ["O", 0.4754, 0.2725, 0.6866], ["O", 0.0359, 0.3086, 0.6949], ["Ti", 0.9199, 0.3719, 0.827], ["O", 0.9714, 0.7915, 0.7497], ["O", 0.7744, 0.3132, 0.6915], ["O", 0.5752, 0.7554, 0.8223], ["O", 0.1712, 0.1648, 0.6907], ["Ti", 0.0254, 0.8595, 0.94], ["Ti", 0.1689, 0.9815, 0.6708], ["O", 0.515, 0.0381, 0.6446], ["O", 0.2392, 0.923, 0.7014], ["Ti", 0.8688, 0.7077, 0.8814], ["Ti", 0.3652, 0.5405, 0.9398], ["Ti", 0.624, 0.1332, 0.9373], ["O", 0.0117, 0.111, 0.754], ["O", 0.8767, 0.4794, 0.8592], ["Sc", 0.8724, 0.9031, 0.7593], ["O", 0.9293, 0.3977, 0.738], ["O", 0.6945, 0.6562, 0.8604], ["Ti", 0.0056, 0.3363, 0.9381], ["O", 0.1535, 0.8404, 0.9635], ["Ti", 0.0734, 0.474, 0.7642], ["O", 0.1834, 0.501, 0.9141], ["Ti", 0.6677, 0.9582, 0.7134], ["O", 0.3422, 0.6626, 0.9642], ["Ti", 0.6786, 0.8447, 0.924], ["O", 0.8301, 0.6612, 0.6416], ["O", 0.1692, 0.3597, 0.9632], ["O", 0.9718, 0.3034, 0.7882], ["Ti", 0.1992, 0.3856, 0.883], ["O", 0.3747, 0.5257, 0.8615], ["Ti", 0.8355, 0.6833, 0.6805], ["O", 0.0923, 0.7312, 0.8676], ["Ti", 0.0913, 0.7473, 0.7163], ["O", 0.9907, 0.4892, 0.9636], ["O", 0.6373, 0.7956, 0.6437], ["Ti", 0.3461, 0.3899, 0.777], ["O", 0.6592, 0.6327, 0.696], ["O", 0.9896, 0.853, 0.6914], ["O", 0.0929, 0.8318, 0.8071], ["O", 0.9943, 0.981, 0.964], ["Sc", 0.8185, 0.5039, 0.939], ["O", 0.1341, 0.0025, 0.9118], ["O", 0.4803, 0.5024, 0.9641], ["O", 0.5078, 0.008, 0.9648], ["Ti", 0.3518, 0.3259, 0.6714], ["Ti", 0.5404, 0.6327, 0.7244], ["O", 0.8559, 0.1678, 0.6428], ["Ti", 0.4807, 0.659, 0.6649], ["O", 0.4797, 0.4888, 0.6433], ["O", 0.031, 0.229, 0.9073], ["O", 0.7901, 0.5808, 0.79], ["O", 0.6668, 0.3323, 0.642], ["Ti", 0.3866, 0.6458, 0.8292], ["O", 0.6767, 0.8124, 0.7409], ["Ti", 0.1446, 0.241, 0.7287], ["O", 0.0088, 0.0108, 0.644], ["Ti", 0.6539, 0.3892, 0.7912], ["O", 0.1445, 0.6236, 0.6991], ["O", 0.8494, 0.1907, 0.9623], ["O", 0.1707, 0.3134, 0.6439], ["O", 0.9949, 0.4862, 0.6458], ["O", 0.9488, 0.8657, 0.8567], ["Sc", 0.3335, 0.1796, 0.9206], ["O", 0.6699, 0.0049, 0.9179], ["O", 0.3308, 0.1725, 0.9627], ["O", 0.6722, 0.8334, 0.9635], ["Ti", 0.5881, 0.1977, 0.6715], ["O", 0.1006, 0.4578, 0.8589], ["Ti", 0.2066, 0.8514, 0.8386], ["O", 0.7454, 0.0866, 0.7455], ["O", 0.9697, 0.6733, 0.9136], ["O", 0.2963, 0.2509, 0.7475], ["O", 0.3213, 0.7772, 0.8318], ["O", 0.1195, 0.6717, 0.7542], ["Ti", 0.9893, 0.6879, 0.782], ["O", 0.6402, 0.304, 0.7559], ["O", 0.9354, 0.2043, 0.8371], ["O", 0.9048, 0.5858, 0.7006], ["Ti", 0.9852, 0.4562, 0.6862], ["O", 0.5082, 0.5241, 0.7574], ["O", 0.1942, 0.2294, 0.807], ["Ti", 0.5378, 0.5053, 0.8848], ["O", 0.341, 0.6595, 0.6435], ["O", 0.7347, 0.3102, 0.8143], ["Sc", 0.9884, 0.0433, 0.8847], ["O", 0.3084, 0.0542, 0.8422], ["O", 0.5874, 0.0753, 0.7048], ["Ti", 0.3302, 0.2287, 0.838], ["O", 0.3555, 0.3872, 0.9104], ["O", 0.0204, 0.539, 0.8013], ["O", 0.1628, 0.8531, 0.6434], ["O", 0.383, 0.4826, 0.6951], ["O", 0.85, 0.677, 0.9641], ["O", 0.3074, 0.5249, 0.7987], ["Ti", 0.7335, 0.2403, 0.7316], ["O", 0.4653, 0.3448, 0.8041], ["O", 0.4792, 0.3393, 0.8644], ["O", 0.5063, 0.1559, 0.9142]]}, "definitions": "The barrier for holes is the channel's valence edge less the insulator's, and that for electrons is the insulator's conduction edge less the channel's. By our own rule, the glass's valence edge passes over one filled level for every 20 anions, which in oxides usually puts it 0.2 to 0.7 eV under the highest, and with nitrogen can put it further. Its conduction edge passes over up to as many empty levels that are spread over fewer than ten atoms.", "run_times": ["r²SCAN and HSE06 on the channel's crystal (8 atoms): 8 s on 16 vCPUs (Intel Xeon).", "melt, quench and vibrations of the glass with PET-MAD, 6 runs (106 atoms): 1,578 to 1,669 s each on 4 vCPUs (AMD EPYC).", "r²SCAN relaxation of the glass in the DFT code, 6 runs (106 atoms): 140 to 824 s each on 16 vCPUs (AMD EPYC, Intel Xeon).", "levels of the glass in the DFT code, once with HSE06 and twice with dielectric-dependent PBE0, 6 runs (106 atoms): 296 to 1,146 s each on 16 vCPUs (AMD EPYC, Intel Xeon).", "melt and quench of the insulator on the channel with PET-MAD, 10 runs (283 atoms): 790 to 1,764 s each on 16 vCPUs (AMD EPYC, Intel Xeon).", "r²SCAN relaxation of the stack in the DFT code, 10 runs (379 atoms): 223 to 620 s each on 16 vCPUs (AMD EPYC, Intel Xeon)."]}